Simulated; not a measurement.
{"formula": "In2GeTe4", "space_group": "I-42m", "property": "surface energy and work function", "of": {"face": "(0 0 1)", "termination": "half a plane of Ge, with 2 Te at 1.48 Å beneath it as cut"}, "method": {"name": "r²SCAN+rVV10 on a slab", "program": "dft", "known_error": "In our r²SCAN tests, work functions were 0.2 eV too low on average and up to 0.7 (37 faces of 16 crystals), and five elements' mean surface energies within 21% of measurement; compounds' are untested."}, "notes": ["The surface stress is rough: in our test on one face of a metal, it went from 0.8 to 1.9 N/m with the mesh and the thickness.", "The cut leaves half of one plane on each side, and a face that ends in a whole plane can have very different values.", "The cut breaks 5.1 Ge–Te (2.91 Å) bonds per nm², for the two new faces together.", "The slab is bare and stoichiometric. A learned potential (PET-OMat) chose its cut and starting positions, from which r²SCAN+rVV10 relaxed it, with its middle held. A reconstruction may have been missed, and no other thickness was tried.", "The values leave out spin–orbit coupling."], "caution": "Some of these results are doubtful; see the notes after them.", "values": {"surface_energy_J_per_m2": 0.33, "work_function_eV": 4.62, "tensile_surface_stress_averaged_over_directions_N_per_m": 0.7, "outer_atoms_move_out_from_slab_middle_A": {"Ge": -0.1}}, "structure": {"cell": {"a": 6.245, "c": 12.823}, "sites": [["In", "4d", 0, 0.5, 0.25], ["Ge", "2a", 0, 0, 0], ["Te", "8i", 0.2165, 0.2165, 0.3846]], "relaxed_in": "r²SCAN+rVV10", "starting_structure": "a calculated one from the Alexandria database", "slab": {"atoms": 28, "thickness_A": 12.8, "surface_cell": {"a": 8.83, "b": 8.83, "gamma": 90.0}}}, "ground_state": {"method": "r²SCAN+rVV10", "program": "dft", "energy_above_hull_meV_per_atom": 114, "magnetic_order": "none"}, "notes_on_the_results": {"notes": ["Relaxed in a learned potential, the crystal itself gains a little by distorting, which may have lowered this surface energy by up to 0.03 J/m².", "The atoms of so soft a crystal can stay where the learned potential left them, with forces under the limit, so the outer atoms' moves are unsure.", "The remaining notes are on the crystal's structure and ground state.", "The ground state's bands, in r²SCAN+rVV10, touch or overlap only slightly, and that functional can close a real gap."]}, "run_times": {"this_property": ["The learned potential PET-OMat, first guess at the structure, which DFT may not use (7 atoms): 11 s on 4 vCPUs (AMD EPYC).", "The learned potential PET-OMat, screening and relaxations of candidate slabs, 3 runs (at most 112 atoms): from 69 s (1 face) to 6.1 min (13 faces) on 16 vCPUs, summing to 8.7 min.", "r²SCAN+rVV10 relaxation in a fixed cell, 3 runs (cell with vacuum): from 43 s (28 atoms, 25 k-points, 4 steps) to 2.6 min (28 atoms, 36 k-points, 12 steps) on 16 vCPUs, summing to 4.4 min.", "r²SCAN+rVV10 single point, 6 runs: from 26 s (7 atoms, 972 k-points) to 77 s (28 atoms, 45 k-points, cell with vacuum) on 16 vCPUs (AMD EPYC), summing to 4.4 min.", "Together these used 4.7 vCPU-hours.", "These runs were for 3 cuts of its faces together."]}}